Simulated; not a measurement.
{"formula": "VCoAs", "space_group": "F-43m", "property": "magnetic ground state among collinear orders", "method": {"name": "r²SCAN", "program": "dft", "known_error": "On metals of V to Ni other than oxides and halides in our tests, it told rightly whether a magnet has a net moment or is an antiferromagnet in 82 of 96, made strong magnets' net moments 14% too large on average, and gave moments to 13 of 22 that have no magnetic order. Its competing phases and elements may have used any of our builds. Put on one zero, their energies agreed within 0.13 meV per atom in nine of ten, but about one magnetic run in fifty ended in another state."}, "notes": ["The moments are spins alone, and a site's is that within a sphere whose radius is about 0.4 of its atom's shortest bond.", "The polarisation is averaged over about 0.1 eV.", "r²SCAN puts the magnetic metals Cr, Fe and Co too low in energy beside many of their compounds, so one that has been made can seem unstable, most of all where that element is among its competing phases.", "r²SCAN can give a metal moments that are too large, or that the real one lacks, and can choose the wrong order."], "caution": "Some of these results are doubtful; see the notes after them.", "values": {"magnetic_order": "ferrimagnetic", "kind_of_order_is_decided_in_this_method": true, "net_moment_μB_per_formula_unit": 1.0, "magnetisation_T": 0.28, "site_moments_μB": {"V": 1.28, "Co": -0.45, "As": -0.04}, "spin_polarisation_at_fermi_level_percent": 100, "whole_band_gap_of_the_insulating_spin_eV": 1.15, "list_of_orders": [{"order": "the ground state's order (spins opposed in all of the Co–V pairs at 2.38 Å, none of the V–V pairs at 3.89 Å and none at 5.51 Å)", "energy_meV_per_magnetic_atom": 0}, {"order": "spins opposed in 3/4 of the Co–V pairs at 2.38 Å, half of the V–V pairs at 3.89 Å and none at 5.51 Å (0.2 μB on Co)", "energy_meV_per_magnetic_atom": 42}, {"order": "spins opposed in 2/3 of the V–V pairs at 3.89 Å and none at 5.51 Å (no moment on Co)", "energy_meV_per_magnetic_atom": 60}]}, "structure": {"cell": {"a": 5.507}, "sites": [["V", "4a", 0, 0, 0], ["Co", "4c", 0.25, 0.25, 0.25], ["As", "4b", 0.5, 0.5, 0.5]], "relaxed_in": "r²SCAN", "starting_structure": "a calculated one from the Open Quantum Materials Database"}, "ground_state": {"method": "r²SCAN", "program": "dft", "energy_above_hull_meV_per_atom": 69}, "notes_on_the_results": {"notes": ["By their coarse meshes of k-points, the list's energies can be several meV off.", "The crystal lies 69 meV per atom above another structure of this formula, one from the Materials Project in space group Pnma.", "This is the lowest state found from nine collinear starts. The list's distances and energies, per V, are from rougher runs with fewer k-points, on the structure relaxed from parallel spins. Some spins of a parallel start turned over by themselves, so there is no relaxed parallel state to compare with. The list leaves out further states, from +93 up.", "It is a half-metal, with its gap in the minority spin."]}}